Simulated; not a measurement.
{"formula": "YPSe3S", "space_group": "P-1", "property": "point defect", "of": {"defect": "Zr on Y's site"}, "method": {"name": "r²SCAN+rVV10 supercell at one k-point, searched from several starting structures in PBEsol, corrected for its size, and set against HSE06's band edges", "program": "VASP 6.6.1, with our DFT code for the band edges and the permittivity, and pydefect 0.10.1 for the correction"}, "notes": ["Charges from +1 to −1 were calculated, in a supercell of 48 atoms whose images lie 11.0 Å apart. There, at one mean-value k-point, away from Γ, VASP relaxed ten defect structures with PBEsol, and then, with r²SCAN+rVV10, the best at each charge that the defect held. A relaxation stops, often at its first step in the second functional, once it is predicted to gain under 4 meV more in the first or 8 meV in the second, and that gain is counted. One that runs out of steps may have up to 50 meV left. The size correction (after Kumagai and Oba) uses a static permittivity of 5.5 to 10.8 by axis.", "Where Zr has a partly filled d or f shell, its levels are less sure, since r²SCAN misplaces such a shell.", "Only the nearest neighbours are listed, so longer bonds may be left out.", "The remaining notes are on the crystal's structure and ground state.", "The gap in r²SCAN+rVV10 is typically 20 to 30% too narrow, by our tests."], "caution": "Some of these results are doubtful; see the notes after them.", "structure": {"cell": {"a": 6.664, "b": 6.819, "c": 7.162, "alpha": 84.92, "beta": 88.39, "gamma": 80.21}, "sites": [["Y", "2i", 0.2122, 0.1963, 0.0662], ["P", "2i", 0.3076, 0.7704, 0.7986], ["Se", "2i", 0.0753, 0.0421, 0.7341], ["Se", "2i", 0.1225, 0.533, 0.7679], ["Se", "2i", 0.4276, 0.2614, 0.3846], ["S", "2i", 0.3949, 0.7772, 0.0727]], "relaxed_in": "r²SCAN+rVV10", "starting_structure": "a calculated one from the Open Quantum Materials Database"}, "values": {"host_band_gap_eV": 2.15, "stable_charges": null, "transition_levels": [{"charges": "+1/0", "above_valence_band_eV": null, "below_conduction_band_eV": null}, {"charges": "0/-1", "above_valence_band_eV": null, "below_conduction_band_eV": null}], "formation_energy_with_fermi_level_at_valence_band_top_eV": {"+1": -0.45, "0": null, "-1": 2.92}, "formation_energy_with_fermi_level_in_mid_gap_eV": null, "growth_for_these_energies": {"favours_the_defect": "most", "chemical_potentials_from_elements_at_0_K_eV": {"Zr": -4.87, "Y": -5.68}, "in_equilibrium_with": ["the phases into which the crystal would decompose, in its place", "solid YPSe₄ (structure by analogy)", "solid PSe from the Materials Project", "solid ZrSe₃ from the Materials Project"]}, "unpaired_electrons": {"+1": 0, "0": 1, "-1": 0}}, "ground_state": {"method": "r²SCAN+rVV10", "program": "our DFT code", "energy_above_hull_meV_per_atom": 15, "magnetic_order": "none"}, "notes_on_the_results": {"notes": ["Aligned by the mean electrostatic potential, HSE06's valence-band top lies 0.30 eV below r²SCAN+rVV10's, and its conduction-band bottom 0.27 eV above r²SCAN+rVV10's, whose gap is 1.58 eV with the supercell's settings. Unless it is said below, a deep level stays put while those edges move, so its depth changes by that edge's shift.", "The charges' crossing (+1/−1) lies 1.69 eV above the valence-band top.", "At a charge of +1, it has 5 Se at 2.68 to 2.82 Å, 2 S at 2.70 to 2.78 Å and 1 P at 3.38 Å, where Y had 2 S at 2.80 to 2.91 Å, 5 Se at 2.83 to 2.99 Å and 1 P at 3.42 Å. At a charge of −1, it has 5 Se at 2.67 to 2.86 Å, 2 S at 2.71 to 2.75 Å and 1 P at 3.41 Å, where Y had 2 S at 2.80 to 2.91 Å, 5 Se at 2.83 to 2.99 Å and 1 P at 3.42 Å. At a charge of 0 the defect has the localised electron. 45% of its orbital is on one Zr. The Zr's 5 bonds to Se, of 2.68 to 2.82 Å, change by between −0.06 and +0.03 Å, and its 2 bonds to S, of 2.70 to 2.78 Å, shorten by 0.01 Å.", "These energies put the crystal 15 meV per atom above its competing phases of other formulas, which is within the functional's error, so it is taken as level with them, which narrows the chemical potentials' range or fixes them.", "The following capture's numbers are only for information, and aren't settled, since the energy of one of its two charges isn't. At a charge of 0 the defect can capture a hole from the valence-band top, which frees 1.35 eV. The atoms then move, by 1.5 amu^½ Å in mass-weighted distance, and give 0.16 eV to phonons, so the emission peaks at 1.19 eV. Of that relaxation, 0.09 eV is the correction for the cell's size, mostly for the ions' polarisation beyond it. The motion and its forces are only those within the cell. They relax too little within the cell for the phonons' energy to be told from noise, but by a classical estimate the band is 0.22 eV wide at half its height at 300 K. As it came, that energy is 27 meV, for a Huang–Rhys factor of 6.0, which is only for information. The two states' parabolas cross 2.1 eV up, which is the classical barrier to capture without light. Any error in HSE06's gap passes into these energies.", "At a charge of 0 the electron is loosely trapped. In our tests such ones came out up to 1.1 eV deeper than in HSE06, so that charge's energy and levels aren't settled. That charge may be the lowest in mid-gap, so the energy there isn't settled.", "These numbers aren't settled, and are only for information. The charges that came out stable are +1, 0 and −1. With the Fermi level at the valence-band top, the formation energy came out at 0.90 eV at a charge of 0. A localised carrier's energy is from an orbital of the distorted cell without it, and moves with its band edge from r²SCAN to HSE06. Counted from the valence-band top, the runs put the level (+1/0) at 1.35 eV and the level (0/−1) at 2.02 eV. In mid-gap the formation energy came out at 0.62 eV.", "With the Fermi level less than 0.45 eV above the valence-band top its energy is below zero, so it would form until it had pushed the Fermi level back.", "The remaining notes are on the crystal's structure and ground state.", "Another structure of this formula, one from OQMD in space group P-1 too but with its atoms arranged differently, lies 13 meV per atom below the crystal."], "on_the_method": {"known_error": "Twenty donors' levels were 0.15 eV from measured ones on average, but the seven deeper than 0.1 eV were 0.4 off and the worst 1.4; formation energies were 0.5 eV off for Schottky and Frenkel pairs, nearly all in halides, and a like calculation of neutral oxygen vacancies was 0.8 eV off."}}, "run_times": {"this_property": ["Our DFT code, r²SCAN single point (12 atoms, 36 k-points): 11 s on 4 vCPUs (AMD EPYC).", "Our DFT code, r²SCAN single point (12 atoms, 140 k-points): 12 s on 16 vCPUs (AMD EPYC).", "Our DFT code, r²SCAN single point with band energies, 2 runs (12 atoms, 36 k-points): 9 s (bands at 66 k-points) and 17 s (bands at 126 k-points) on 16 vCPUs (AMD EPYC).", "Our DFT code, r²SCAN single point with band energies, 3 runs (12 atoms): from 16 s (60 k-points, bands at 4 k-points) to 18 s (36 k-points, bands at 15 k-points) on 4 vCPUs (AMD EPYC), summing to 51 s.", "Our DFT code, HSE06 single point with band energies (12 atoms, 36 k-points, bands at 5 k-points): 3.5 min on 16 vCPUs (AMD EPYC).", "Our DFT code, r²SCAN DFPT Γ-point phonons, permittivity and Born charges with their ground state (12 atoms, 48 k-points, further k-points of its own for the field's response): 71 s on 16 vCPUs (Intel Xeon).", "pydefect, finite-size charge corrections, 18 runs: 2 to 5 s each on 4 vCPUs (AMD EPYC), summing to 55 s.", "Its runs, timed or not, include those on the perfect crystal, and any on an element, but not those behind its hull of competing phases."]}}